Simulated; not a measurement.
{"formula": "Sc3Pt2Si4", "space_group": "C2/m", "property": "orbital make-up of the electronic states", "method": {"name": "r²SCAN, with Löwdin's projections of the states", "program": "our DFT code", "known_error": "In our tests on 61 crystals, our DFT code and VASP agreed within 0.05 eV on a centre and 1 point on a share nine times in ten, but another choice of orbitals often changes a share by 10 to 60% of itself, and typically moves a centre by 0.1 eV, or by 0.3 for an early metal's d and 0.7 for a metal's p."}, "notes": ["Our DFT code projects the states on free atoms' orbitals, made orthogonal by Löwdin's method, and our own script averages over energy, so counts and shares are approximate.", "A shell's centre is the mean energy of the middle 80% of its filled states, over all its element's atoms, and its marks are the means around their 10% and 90% points. Its count includes its share of the bonds, so a formally empty shell has one too.", "Energies are from the Fermi level, and states are counted down to −12 eV, or −17 for Sc 3d and Si 3p. A shell may have gaps between its marks, so its centre is a mean and needn't be a level. Weight in a distant band can pull a mark far out, and the centre too.", "Densities of states are of both spins, and are converged to about 5%, except beside narrow peaks and in dips. Those at the Fermi level are averaged over about 0.1 eV, so beside a steep edge they take in its tail.", "The rest of the states lies in shells that aren't named, such as most elements' outer s, or in no orbital, as between the atoms. Most metals' empty p shells aren't projected on, so their neighbours' counts and shares take in part of that weight.", "The d shell of Sc is wide enough to take in part of the neighbours' states, so its weight in the filled states and at the Fermi level can be too high.", "These states are calculated without spin–orbit coupling, which would split Pt 5d."], "structure": {"cell": {"a": 9.813, "b": 4.132, "c": 7.896, "beta": 109.11}, "sites": [["Sc", "2a", 0, 0, 0], ["Sc", "4i", 0.364, 0, 0.3084], ["Pt", "4i", 0.3481, 0, 0.6869], ["Si", "4i", 0.0939, 0, 0.4276], ["Si", "4i", 0.2727, 0, 0.9395]], "relaxed_in": "r²SCAN", "starting_structure": "a calculated one from the Alexandria database"}, "values": {"filled_shells": {"Sc 3d": {"electrons_per_atom": 1.9, "centre_eV": -2.41, "lower_mark_eV": -7.0, "upper_mark_eV": -0.3}, "Pt 5d": {"electrons_per_atom": 9.0, "centre_eV": -4.49, "lower_mark_eV": -6.3, "upper_mark_eV": -2.3}, "Si 3p": {"electrons_per_atom": 3.1, "centre_eV": -3.94, "lower_mark_eV": -7.6, "upper_mark_eV": -1.0}}, "states_at_the_fermi_level_per_eV_per_atom": 0.38, "mean_states_per_eV_per_atom_in_ranges_from_the_fermi_level": {"−1.5 to 0 eV": 0.44, "−0.3 to 0 eV": 0.4, "0 to 0.3 eV": 0.43, "0 to 1.5 eV": 0.43}, "shares_at_the_fermi_level_percent": {"Sc 3d": 55, "Si 3p": 21, "Pt 5d": 11, "the rest": 12}, "states_at_the_fermi_level_per_eV_per_atom_of_its_element": {"Sc 3d": 0.64, "Pt 5d": 0.2, "Si 3p": 0.18}}, "ground_state": {"method": "r²SCAN", "program": "our DFT code", "energy_above_hull_meV_per_atom": 40, "magnetic_order": "none"}, "notes_on_the_results": {"notes": ["Within 1.5 eV of the Fermi level the density of states, per eV and atom and averaged over about 0.1 eV, is highest (0.56) at the lower end of that range. Within 1.5 eV of the Fermi level it is lowest (0.32) at +0.80 eV."]}, "run_times": {"this_property": ["Our DFT code, r²SCAN single point with density of states (9 atoms, 500 k-points, 2,601-point k-mesh for the density of states): 26 s on 16 vCPUs (AMD EPYC)."]}}